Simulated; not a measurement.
{"formula": "Mn2UPuO8", "space_group": "Cmmm", "property": "magnetic ground state among collinear orders", "method": {"name": "r²SCAN+U (U = 1.7 eV on Mn and 1 eV on uranium)", "program": "dft", "known_error": "On oxides and halides with a U in our tests, it told rightly whether a magnet has a net moment or is an antiferromagnet in 158 of 184, missed measured ordered moments by 0.3 μB on average, and gave an order to 10 of 11 that really have none."}, "notes": ["The moments are spins alone, and a site's is that within a sphere whose radius is about 0.4 of its atom's shortest bond.", "A label such as O2 counts that element's sites, in the structure's order.", "The values with spin–orbit coupling rest on a further run, with no atom moved and the spins started along c. All the others leave it out. A small change in an actinide's spin doesn't show that the coupling matters little.", "The polarisation is averaged over about 0.1 eV.", "A partly filled 5f shell has several states in r²SCAN, and a calculation can end in one that is up to 0.1 eV per atom above the lowest, with another gap and another ranking of the magnetic orders.", "The moments on plutonium are the spins alone, without the orbital moment, which opposes the spin and is usually as large or larger. The real moments on plutonium, and their order, may be quite different, or they may vanish.", "The fillings of the 5f orbitals in these states weren't compared, so some of the difference between them may not be a coupling of the spins."], "caution": "Some of these results are doubtful; see the notes after them.", "values": {"magnetic_order": "ferromagnetic", "kind_of_order_is_decided_in_this_method": false, "net_moment_μB_per_formula_unit": 12.0, "magnetisation_T": 0.92, "site_moments_μB": {"Mn": 3.72, "U": 0.22, "Pu": 2.84, "O2": -0.17, "O3": -0.05}, "spin_polarisation_at_fermi_level_percent": 100, "whole_band_gap_of_the_insulating_spin_eV": 2.64, "with_spin_orbit": {"sizes_of_spin_moments_μB": {"Mn": 3.73, "U": 0.2, "Pu": 2.66, "O": {"from": 0.01, "to": 0.15}}, "net_spin_moment_μB_per_formula_unit": 11.85}, "without_it_on_the_same_k_points": {"sizes_of_spin_moments_μB": {"Mn": 3.72, "U": 0.22, "Pu": 2.85, "O": {"from": 0.01, "to": 0.17}}, "net_spin_moment_μB_per_formula_unit": 12.0}, "list_of_orders": [{"order": "parallel spins", "energy_meV_per_magnetic_atom": 0}, {"order": "spins opposed in none of the Mn–Mn pairs at 3.49 Å, none at 3.53 Å, half of the Mn–Pu pairs at 3.72 Å and none at 3.74 Å", "energy_meV_per_magnetic_atom": 24}, {"order": "spins opposed in all of the Mn–Mn pairs at 3.49 Å, none at 3.53 Å, none of the Mn–Pu pairs at 3.72 Å and none at 3.74 Å", "energy_meV_per_magnetic_atom": 25}, {"order": "Mn opposed to Pu (spins opposed in none of the Mn–Mn pairs at 3.49 Å, none at 3.53 Å, all of the Mn–Pu pairs at 3.72 Å and all at 3.74 Å)", "energy_meV_per_magnetic_atom": 97}]}, "structure": {"cell": {"a": 6.601, "b": 6.538, "c": 7.022}, "sites": [["Mn", "4k", 0, 0, 0.2485], ["U", "2b", 0.5, 0, 0], ["Pu", "2c", 0.5, 0, 0.5], ["O", "4g", 0.1996, 0, 0], ["O", "4h", 0.2011, 0, 0.5], ["O", "8n", 0, 0.298, 0.2406]], "relaxed_in": "r²SCAN+U (U = 1.7 eV on Mn and 1 eV on uranium)", "starting_structure": "a calculated one from the Alexandria database"}, "ground_state": {"method": "r²SCAN+U", "program": "dft", "energy_above_hull_meV_per_atom": 82}, "notes_on_the_results": {"notes": ["By their coarse meshes of k-points, the list's energies can be several meV off.", "This is the lowest state found from 17 collinear starts. The list's distances and energies, per Mn or Pu atom, are from rougher runs with fewer k-points, on the structure relaxed from parallel spins. With the two compared states relaxed and with the full k-points, the best other state (spins opposed in all of the Mn–Mn pairs at 3.49 Å, none at 3.53 Å, none of Mn–Pu at 3.72 Å and none at 3.74 Å) lies 24 meV per Mn or Pu atom higher. The list leaves out further states, from +39 up.", "The electrons with a U may settle in several states, and this is the lowest that a search found in this cell.", "It is a half-metal, with its gap in the minority spin. r²SCAN puts the filled 5f levels of plutonium too high and the empty ones too low, which can close a gap, and then makes its magnetic order and spin polarisation unreliable.", "The crystal comes out as a metal with its U, which suits insulators: a U favours moments, and an order of charges or orbitals that would open a gap can be missed."]}}